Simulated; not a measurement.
{"formula": "Sr3Cu2Fe2O5Se2", "space_group": "I4/mmm", "property": "surface energy and band edges", "of": {"face": "(1 0 5)", "termination": "half a plane of Sr, with O at 0.35 Å beneath it as cut"}, "method": {"name": "r²SCAN on a slab", "program": "dft"}, "notes": ["Those differ slightly, which adds to the error of any difference between the runs, and can by itself fail a check.", "The cut leaves half of one plane on each side, and a face that ends in a whole plane can have very different values.", "The cut breaks 12.1 Sr–O (2.53 to 2.90 Å), 6.0 Sr–Se (3.19 Å), 3.0 Cu–Cu (2.79 Å), 3.0 Cu–Se (2.50 Å) and 3.0 Fe–O (1.99 Å) bonds per nm², besides 3.0 Fe–Se (3.39 Å) contacts, for the two new faces together.", "The slab is bare and stoichiometric. A learned potential (PET-OMat) chose its cut and starting positions, from which r²SCAN relaxed it, with its middle held.", "The remaining notes are on the crystal's structure and ground state.", "r²SCAN can choose the wrong magnetic order, or give one to a crystal that really has none."], "caution": "Some of these results are doubtful; see the notes after them.", "structure": {"cell": {"a": 3.943, "c": 27.14}, "sites": [["Sr", "2a", 0, 0, 0], ["Sr", "4e", 0, 0, 0.1367], ["Cu", "4d", 0, 0.5, 0.25], ["Fe", "4e", 0, 0, 0.4311], ["O", "2b", 0, 0, 0.5], ["O", "8g", 0, 0.5, 0.0783], ["Se", "4e", 0, 0, 0.3064]], "relaxed_in": "r²SCAN", "starting_structure": "a calculated one from the Materials Project", "slab": {"atoms": 168, "thickness_A": 19.1, "surface_cell": {"a": 7.89, "b": 16.89, "gamma": 96.7}}}, "values": {"surface_energy_J_per_m2": null, "ionisation_energy_eV": null, "electron_affinity_eV": null}, "ground_state": {"method": "r²SCAN", "program": "dft", "energy_above_hull_meV_per_atom": 0, "magnetic_order": "antiferromagnetic"}, "notes_on_the_results": {"notes": ["The slab, or the cell that it's set against, may not have kept the crystal's state of spins and orbitals, since the slab has under a quarter of that cell's gap. So its figures are unreliable, and none is given as a value.", "The remaining notes are on the crystal's structure and ground state.", "Without a U, the gap in r²SCAN of a compound with moments on an open d shell can be several times too narrow."], "on_the_method": {"known_error": "None applies, since it gives no value."}}, "run_times": {"this_property": ["The learned potential PET-OMat, first guess at the structure, which DFT may not use (28 atoms): 10 s on 4 vCPUs (AMD EPYC).", "The learned potential PET-OMat, screening and relaxations of candidate slabs, 4 runs: from 72 s (at most 96 atoms, 1 face) to 3.6 min (at most 172 atoms, 5 faces) on 16 vCPUs (Intel Xeon), summing to 9.5 min.", "r²SCAN relaxation in a fixed cell, 9 runs (spin-polarised, cell with vacuum): from 29 s (28 atoms, 16 k-points, 5 steps) to 14 min (140 atoms, 15 k-points, 6 steps) on 16 vCPUs (AMD EPYC), summing to 71 min.", "r²SCAN relaxation in a fixed cell, 2 runs (15 k-points, spin-polarised, cell with vacuum): 14 min (168 atoms, 7 steps) and 19 min (140 atoms, 6 steps) on 32 vCPUs (AMD EPYC).", "r²SCAN single point, 12 runs (spin-polarised): from 15 s (28 atoms, 9 k-points, cell with vacuum) to 14 min (84 atoms, 28 k-points, cell with vacuum) on 16 vCPUs (AMD EPYC), summing to 49 min.", "r²SCAN single point, 4 runs (28 k-points, spin-polarised, cell with vacuum): from 18 min to 39 min (both of those: 140 atoms) on 32 vCPUs (Intel Xeon), summing to 1.9 h.", "r²SCAN single point with band energies, 3 runs (spin-polarised): from 28 s (28 atoms, 72 k-points, bands at 1 k-point) to 3.3 min (56 atoms, 36 k-points, bands at 28 k-points, cell with vacuum) on 16 vCPUs (AMD EPYC), summing to 4.4 min.", "r²SCAN single point with band energies, 2 runs (140 atoms, 28 k-points, bands at 17 k-points, spin-polarised, cell with vacuum): 25 to 51 min each on 32 vCPUs (Intel Xeon).", "HSE06 single point with band energies (28 atoms, 36 k-points, bands at 2 k-points, spin-polarised): 1.8 min on 32 vCPUs (AMD EPYC).", "HSE06 single point (28 atoms, 9 k-points, spin-polarised, cell with vacuum): 24 min on 16 vCPUs (AMD EPYC).", "r²SCAN single point (140 atoms, 12 k-points, spin-polarised, cell with vacuum): 48 min on 32 vCPUs (AMD EPYC).", "HSE06 single point, out of memory, 2 runs (84 atoms, 6 k-points, spin-polarised, cell with vacuum): 49 to 71 s each on 16 vCPUs (AMD EPYC).", "Together these used 186 vCPU-hours.", "These runs were for 4 cuts of its faces together."]}}